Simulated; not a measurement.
{"material": "amorphous Hf₀.₉Ti₀.₁O₂ on 4H-SiC", "family": "amorphous insulators on GaN and silicon carbide", "design": {"channel": "4H-SiC", "host": "Hf", "guest": "Ti", "share": 0.1, "nitrogen": 0}, "what": "one periodic stack of partly crystallised Hf₀.₉Ti₀.₁O₂ and 4H-SiC(0001), with two interfaces", "formula": "Hf28Ti3C120H24O74Si120", "method": "Quenched from the melt with the learned potential PET-MAD, and partly relaxed in r²SCAN with the channel's inner planes held. The barriers use this stack's line-up, HSE06 edges for the channel, and dielectric-dependent PBE0 edges for the vibrating glass. The channel is two mirrored halves, whose backs are capped with hydrogen and face each other across a gap.", "check_against_measurements": {"summary": "Barriers for holes were compared with 18 photoemission values from three groups, mostly of simple oxides on GaN. A change of insulator within one group's values was 0.63 eV off, against 1.03 eV for predicting no change, but among the metal oxides alone it was hardly better than predicting no change. Barriers for electrons failed the same check (1.6 eV off, no better than no change), and oxynitrides, the interface's own dipole and the other properties are unchecked.", "properties": {"barrier for holes": {"bar": "missed, with an error in a change of 0.63 eV, where 0.5 was allowed and predicting no change gives 1.03", "least_change_taken_as_resolved": "0.65 eV"}}, "failed": {"barrier for electrons": "an error in a change of 1.63 eV, against a bar of 0.50 and 1.60 for predicting no change"}}, "known_limit": "Against 12 measured cases on GaN and SiC, ten of this method's conduction edges were within about 0.8 eV, as often high as low. MgO's was about 3 eV too low, and that of an oxide of Al and Ti 1.5 eV too high. So a change in the barrier for electrons between insulators was no better than predicting none.", "caveats": ["By our own rule, a cell is partly crystallised if its cations' strongest Bragg peak is over half a perfect crystal's. Glassy ones have 0.15 to 0.4 of it, and some lie between.", "The hybrid's gaps of these glasses can miss those of real films by about 2 eV either way. Silica's is 9.9 eV against a measured 8.9 (Afanas'ev and Stesmans, 2000), and MgO's barriers on GaN are 2.3 eV for holes and 0.1 for electrons, against a measured 1.2 and 2.8 (Supardan and colleagues, 2019)."], "against_photoemission": "This very pair wasn't compared. In the check's HfO₂ on 4H-SiC, the insulator's conduction edge over the channel's valence edge is 0.23 eV above one group's measured value, and the barrier for holes is 0.57 eV above one group's measured value. This design may miss by another amount.", "quench_ps": 13.8, "partly_crystallised": true, "strongest_bragg_peak_of_the_cations": 0.561, "barriers_ev": {"electrons": 0.685, "holes": 2.001}, "r2scan_gap_at_one_k_point_ev": 1.501, "largest_force_left_ev_angstrom": 0.103, "structure_from_learned_potential": {"lattice_angstrom": [[9.228, 5.328, 0.0], [-9.228, 5.328, 0.0], [0.0, 0.0, 43.604]], "sites_fractional": [["Si", 0.998, 0.5021, 0.6285], ["Si", 0.1664, 0.8394, 0.6257], ["Si", 0.9965, 0.0023, 0.6287], ["Si", 0.1689, 0.3369, 0.6294], ["Si", 0.3358, 0.6719, 0.6268], ["Si", 0.3292, 0.1685, 0.6302], ["Si", 0.5003, 0.5017, 0.6297], ["Si", 0.6696, 0.8373, 0.6273], ["Si", 0.498, 0.0076, 0.6301], ["Si", 0.6636, 0.3347, 0.629], ["Si", 0.8311, 0.6699, 0.6275], ["Si", 0.8309, 0.1704, 0.6291], ["C", 0.1664, 0.6695, 0.6141], ["C", 0.333, 0.0053, 0.614], ["C", 0.1652, 0.1685, 0.6147], ["C", 0.3352, 0.5044, 0.6145], ["C", 0.5012, 0.84, 0.6148], ["C", 0.4965, 0.3338, 0.615], ["C", 0.6644, 0.6674, 0.6134], ["C", 0.8332, 0.005, 0.6137], ["C", 0.6643, 0.1695, 0.6142], ["C", 0.8316, 0.5015, 0.6145], ["C", 0.9983, 0.8357, 0.6136], ["C", 0.0008, 0.3365, 0.6151], ["Si", 0.1665, 0.6667, 0.5704], ["Si", 0.3339, 0.0018, 0.5707], ["Si", 0.1665, 0.1669, 0.5712], ["Si", 0.334, 0.5007, 0.5709], ["Si", 0.5005, 0.835, 0.5709], ["Si", 0.499, 0.3331, 0.5713], ["Si", 0.6659, 0.6662, 0.5706], ["Si", 0.8335, 0.0012, 0.5707], ["Si", 0.6659, 0.1669, 0.571], ["Si", 0.8327, 0.4998, 0.5709], ["Si", 0.9995, 0.8339, 0.5704], ["Si", 0.0, 0.3336, 0.5713], ["C", 0.1667, 0.5, 0.5564], ["C", 0.3333, 0.8333, 0.5564], ["C", 0.1667, 1.0, 0.5564], ["C", 0.3333, 0.3333, 0.5564], ["C", 0.5, 0.6667, 0.5564], ["C", 0.5, 0.1667, 0.5564], ["C", 0.6667, 0.5, 0.5564], ["C", 0.8333, 0.8333, 0.5564], ["C", 0.6667, 1.0, 0.5564], ["C", 0.8333, 0.3333, 0.5564], ["C", 0.0, 0.6667, 0.5564], ["C", 0.0, 0.1667, 0.5564], ["Si", 0.1667, 0.5, 0.513], ["Si", 0.3333, 0.8333, 0.513], ["Si", 0.1667, 1.0, 0.513], ["Si", 0.3333, 0.3333, 0.513], ["Si", 0.5, 0.6667, 0.513], ["Si", 0.5, 0.1667, 0.513], ["Si", 0.6667, 0.5, 0.513], ["Si", 0.8333, 0.8333, 0.513], ["Si", 0.6667, 1.0, 0.513], ["Si", 0.8333, 0.3333, 0.513], ["Si", 0.0, 0.6667, 0.513], ["Si", 0.0, 0.1667, 0.513], ["C", 0.1667, 0.6667, 0.4985], ["C", 0.3333, 0.0, 0.4985], ["C", 0.1667, 0.1667, 0.4985], ["C", 0.3333, 0.5, 0.4985], ["C", 0.5, 0.8333, 0.4985], ["C", 0.5, 0.3333, 0.4985], ["C", 0.6667, 0.6667, 0.4985], ["C", 0.8333, 0.0, 0.4985], ["C", 0.6667, 0.1667, 0.4985], ["C", 0.8333, 0.5, 0.4985], ["C", 0.0, 0.8333, 0.4985], ["C", 0.0, 0.3333, 0.4985], ["Si", 0.1667, 0.6667, 0.4552], ["Si", 0.3333, 0.0, 0.4552], ["Si", 0.1667, 0.1667, 0.4552], ["Si", 0.3333, 0.5, 0.4552], ["Si", 0.5, 0.8333, 0.4552], ["Si", 0.5, 0.3333, 0.4552], ["Si", 0.6667, 0.6667, 0.4552], ["Si", 0.8333, 0.0, 0.4552], ["Si", 0.6667, 0.1667, 0.4552], ["Si", 0.8333, 0.5, 0.4552], ["Si", 0.0, 0.8333, 0.4552], ["Si", 0.0, 0.3333, 0.4552], ["C", 1.0, 0.5, 0.4409], ["C", 0.1667, 0.8333, 0.4409], ["C", 0.0, 0.0, 0.4409], ["C", 0.1667, 0.3333, 0.4409], ["C", 0.3333, 0.6667, 0.4409], ["C", 0.3333, 0.1667, 0.4409], ["C", 0.5, 0.5, 0.4409], ["C", 0.6667, 0.8333, 0.4409], ["C", 0.5, 1.0, 0.4409], ["C", 0.6667, 0.3333, 0.4409], ["C", 0.8333, 0.6667, 0.4409], ["C", 0.8333, 0.1667, 0.4409], ["Si", 1.0, 0.5, 0.3975], ["Si", 0.1667, 0.8333, 0.3975], ["Si", 0.0, 0.0, 0.3975], ["Si", 0.1667, 0.3333, 0.3975], ["Si", 0.3333, 0.6667, 0.3975], ["Si", 0.3333, 0.1667, 0.3975], ["Si", 0.5, 0.5, 0.3975], ["Si", 0.6667, 0.8333, 0.3975], ["Si", 0.5, 1.0, 0.3975], ["Si", 0.6667, 0.3333, 0.3975], ["Si", 0.8333, 0.6667, 0.3975], ["Si", 0.8333, 0.1667, 0.3975], ["C", 0.1667, 0.6667, 0.383], ["C", 0.3333, 0.0, 0.383], ["C", 0.1667, 0.1667, 0.383], ["C", 0.3333, 0.5, 0.383], ["C", 0.5, 0.8333, 0.383], ["C", 0.5, 0.3333, 0.383], ["C", 0.6667, 0.6667, 0.383], ["C", 0.8333, 0.0, 0.383], ["C", 0.6667, 0.1667, 0.383], ["C", 0.8333, 0.5, 0.383], ["C", 0.0, 0.8333, 0.383], ["C", 0.0, 0.3333, 0.383], ["H", 0.1667, 0.6667, 0.3585], ["H", 0.3333, 0.0, 0.3585], ["H", 0.1667, 0.1667, 0.3585], ["H", 0.3333, 0.5, 0.3585], ["H", 0.5, 0.8333, 0.3585], ["H", 0.5, 0.3333, 0.3585], ["H", 0.6667, 0.6667, 0.3585], ["H", 0.8333, 0.0, 0.3585], ["H", 0.6667, 0.1667, 0.3585], ["H", 0.8333, 0.5, 0.3585], ["H", 0.0, 0.8333, 0.3585], ["H", 0.0, 0.3333, 0.3585], ["Si", 0.9945, 0.4931, 0.0012], ["Si", 0.1632, 0.8301, 0.9996], ["Si", 0.9997, 0.9995, 0.0003], ["Si", 0.1623, 0.3298, 0.9999], ["Si", 0.3278, 0.6642, 0.998], ["Si", 0.3306, 0.1664, 0.9996], ["Si", 0.4969, 0.5001, 0.9995], ["Si", 0.6642, 0.8337, 0.9991], ["Si", 0.5002, 0.0049, 0.9981], ["Si", 0.6629, 0.3344, 0.9985], ["Si", 0.8332, 0.6689, 0.9998], ["Si", 0.8298, 0.1643, 0.0006], ["C", 0.1637, 0.6633, 0.0142], ["C", 0.332, 0.999, 0.0132], ["C", 0.1655, 0.1659, 0.0144], ["C", 0.3296, 0.4995, 0.0136], ["C", 0.4967, 0.8341, 0.0121], ["C", 0.4975, 0.3339, 0.014], ["C", 0.6644, 0.6677, 0.0139], ["C", 0.8301, 0.9978, 0.0143], ["C", 0.6647, 0.1681, 0.0139], ["C", 0.8297, 0.4994, 0.0137], ["C", 0.9998, 0.8334, 0.0149], ["C", 0.9963, 0.3288, 0.0152], ["Si", 0.1665, 0.6661, 0.0575], ["Si", 0.3333, 0.9998, 0.0571], ["Si", 0.1667, 0.1666, 0.0576], ["Si", 0.3326, 0.5001, 0.0572], ["Si", 0.4993, 0.8335, 0.0568], ["Si", 0.4997, 0.3336, 0.0573], ["Si", 0.6664, 0.6671, 0.0574], ["Si", 0.8325, 0.9992, 0.0576], ["Si", 0.6661, 0.167, 0.0574], ["Si", 0.8323, 0.4998, 0.0574], ["Si", 0.0002, 0.8334, 0.0577], ["Si", 0.9994, 0.3324, 0.058], ["C", 0.1667, 0.5, 0.0721], ["C", 0.3333, 0.8333, 0.0721], ["C", 0.1667, 1.0, 0.0721], ["C", 0.3333, 0.3333, 0.0721], ["C", 0.5, 0.6667, 0.0721], ["C", 0.5, 0.1667, 0.0721], ["C", 0.6667, 0.5, 0.0721], ["C", 0.8333, 0.8333, 0.0721], ["C", 0.6667, 1.0, 0.0721], ["C", 0.8333, 0.3333, 0.0721], ["C", 0.0, 0.6667, 0.0721], ["C", 0.0, 0.1667, 0.0721], ["Si", 0.1667, 0.5, 0.1155], ["Si", 0.3333, 0.8333, 0.1155], ["Si", 0.1667, 1.0, 0.1155], ["Si", 0.3333, 0.3333, 0.1155], ["Si", 0.5, 0.6667, 0.1155], ["Si", 0.5, 0.1667, 0.1155], ["Si", 0.6667, 0.5, 0.1155], ["Si", 0.8333, 0.8333, 0.1155], ["Si", 0.6667, 1.0, 0.1155], ["Si", 0.8333, 0.3333, 0.1155], ["Si", 0.0, 0.6667, 0.1155], ["Si", 0.0, 0.1667, 0.1155], ["C", 0.1667, 0.6667, 0.13], ["C", 0.3333, 0.0, 0.13], ["C", 0.1667, 0.1667, 0.13], ["C", 0.3333, 0.5, 0.13], ["C", 0.5, 0.8333, 0.13], ["C", 0.5, 0.3333, 0.13], ["C", 0.6667, 0.6667, 0.13], ["C", 0.8333, 0.0, 0.13], ["C", 0.6667, 0.1667, 0.13], ["C", 0.8333, 0.5, 0.13], ["C", 0.0, 0.8333, 0.13], ["C", 0.0, 0.3333, 0.13], ["Si", 0.1667, 0.6667, 0.1732], ["Si", 0.3333, 0.0, 0.1732], ["Si", 0.1667, 0.1667, 0.1732], ["Si", 0.3333, 0.5, 0.1732], ["Si", 0.5, 0.8333, 0.1732], ["Si", 0.5, 0.3333, 0.1732], ["Si", 0.6667, 0.6667, 0.1732], ["Si", 0.8333, 0.0, 0.1732], ["Si", 0.6667, 0.1667, 0.1732], ["Si", 0.8333, 0.5, 0.1732], ["Si", 0.0, 0.8333, 0.1732], ["Si", 0.0, 0.3333, 0.1732], ["C", 1.0, 0.5, 0.1875], ["C", 0.1667, 0.8333, 0.1875], ["C", 0.0, 0.0, 0.1875], ["C", 0.1667, 0.3333, 0.1875], ["C", 0.3333, 0.6667, 0.1875], ["C", 0.3333, 0.1667, 0.1875], ["C", 0.5, 0.5, 0.1875], ["C", 0.6667, 0.8333, 0.1875], ["C", 0.5, 1.0, 0.1875], ["C", 0.6667, 0.3333, 0.1875], ["C", 0.8333, 0.6667, 0.1875], ["C", 0.8333, 0.1667, 0.1875], ["Si", 1.0, 0.5, 0.231], ["Si", 0.1667, 0.8333, 0.231], ["Si", 0.0, 0.0, 0.231], ["Si", 0.1667, 0.3333, 0.231], ["Si", 0.3333, 0.6667, 0.231], ["Si", 0.3333, 0.1667, 0.231], ["Si", 0.5, 0.5, 0.231], ["Si", 0.6667, 0.8333, 0.231], ["Si", 0.5, 1.0, 0.231], ["Si", 0.6667, 0.3333, 0.231], ["Si", 0.8333, 0.6667, 0.231], ["Si", 0.8333, 0.1667, 0.231], ["C", 0.1667, 0.6667, 0.2454], ["C", 0.3333, 0.0, 0.2454], ["C", 0.1667, 0.1667, 0.2454], ["C", 0.3333, 0.5, 0.2454], ["C", 0.5, 0.8333, 0.2454], ["C", 0.5, 0.3333, 0.2454], ["C", 0.6667, 0.6667, 0.2454], ["C", 0.8333, 0.0, 0.2454], ["C", 0.6667, 0.1667, 0.2454], ["C", 0.8333, 0.5, 0.2454], ["C", 0.0, 0.8333, 0.2454], ["C", 0.0, 0.3333, 0.2454], ["H", 0.1667, 0.6667, 0.27], ["H", 0.3333, 0.0, 0.27], ["H", 0.1667, 0.1667, 0.27], ["H", 0.3333, 0.5, 0.27], ["H", 0.5, 0.8333, 0.27], ["H", 0.5, 0.3333, 0.27], ["H", 0.6667, 0.6667, 0.27], ["H", 0.8333, 0.0, 0.27], ["H", 0.6667, 0.1667, 0.27], ["H", 0.8333, 0.5, 0.27], ["H", 0.0, 0.8333, 0.27], ["H", 0.0, 0.3333, 0.27], ["O", 0.9265, 0.5787, 0.9074], ["Ti", 0.8488, 0.3774, 0.7553], ["O", 0.1074, 0.7354, 0.8246], ["O", 0.3253, 0.6626, 0.9593], ["Hf", 0.726, 0.1785, 0.8081], ["O", 0.2857, 0.1652, 0.7304], ["Hf", 0.3089, 0.3479, 0.702], ["Hf", 0.669, 0.0279, 0.9269], ["O", 0.1728, 0.391, 0.8311], ["O", 0.5943, 0.3539, 0.894], ["O", 0.1036, 0.2463, 0.892], ["Ti", 0.1671, 0.6818, 0.6827], ["O", 0.8089, 0.2454, 0.9086], ["O", 0.5189, 0.8319, 0.9071], ["O", 0.8249, 0.157, 0.9627], ["O", 0.8233, 0.6729, 0.665], ["Hf", 0.099, 0.6416, 0.9351], ["Hf", 0.1167, 0.0677, 0.8842], ["Hf", 0.2954, 0.012, 0.7021], ["Hf", 0.6696, 0.9603, 0.7551], ["O", 0.7792, 0.3919, 0.7175], ["O", 0.1944, 0.7742, 0.8953], ["O", 0.8539, 0.0244, 0.9144], ["O", 0.9326, 0.8258, 0.7862], ["Hf", 0.8554, 0.8405, 0.9344], ["O", 0.3625, 0.5459, 0.7184], ["Hf", 0.4308, 0.605, 0.763], ["Hf", 0.0077, 0.721, 0.8672], ["O", 0.923, 0.3403, 0.7963], ["O", 0.6522, 0.6911, 0.7126], ["Hf", 0.8058, 0.3956, 0.8817], ["O", 0.6818, 0.7376, 0.8402], ["O", 0.1326, 0.1306, 0.7915], ["Hf", 0.4562, 0.2044, 0.8594], ["Hf", 0.4756, 0.245, 0.7594], ["O", 0.0033, 0.4875, 0.8564], ["O", 0.9822, 0.9866, 0.6655], ["O", 0.7972, 0.5724, 0.8581], ["O", 0.145, 0.316, 0.9627], ["O", 0.1552, 0.811, 0.9624], ["O", 0.1267, 0.2757, 0.7275], ["O", 0.336, 0.1646, 0.9622], ["O", 0.3193, 0.1379, 0.8987], ["O", 0.2709, 0.5831, 0.7868], ["Hf", 0.9979, 0.2644, 0.9305], ["O", 0.8377, 0.6853, 0.9628], ["O", 0.4885, 0.1152, 0.7242], ["O", 0.1909, 0.3438, 0.666], ["O", 0.4706, 0.399, 0.8434], ["O", 0.4893, 0.0232, 0.6677], ["Hf", 0.1933, 0.9699, 0.8138], ["O", 0.2395, 0.1528, 0.846], ["O", 0.6751, 0.8324, 0.6644], ["O", 0.661, 0.8363, 0.9597], ["O", 0.6754, 0.6871, 0.9095], ["O", 0.6624, 0.3379, 0.6667], ["O", 0.0098, 0.5238, 0.6665], ["O", 0.3966, 0.1768, 0.8027], ["Hf", 0.3842, 0.8577, 0.8767], ["O", 0.1771, 0.8438, 0.6642], ["Hf", 0.0313, 0.7617, 0.7536], ["O", 0.0057, 0.5696, 0.7677], ["O", 0.7948, 0.0221, 0.8032], ["O", 0.5173, 0.3931, 0.7234], ["O", 0.6838, 0.3272, 0.7773], ["O", 0.5721, 0.0399, 0.7821], ["Hf", 0.4871, 0.194, 0.933], ["O", 0.9902, 0.4772, 0.9639], ["O", 0.4715, 0.7914, 0.7419], ["O", 0.819, 0.18, 0.6659], ["O", 0.9929, 0.9959, 0.9632], ["O", 0.1186, 0.4772, 0.9135], ["Hf", 0.485, 0.6467, 0.9324], ["O", 0.0736, 0.9322, 0.7187], ["O", 0.0271, 0.9092, 0.8476], ["O", 0.4061, 0.5252, 0.8936], ["O", 0.8699, 0.6722, 0.7218], ["O", 0.3164, 0.6713, 0.8547], ["O", 0.6371, 0.7617, 0.7789], ["O", 0.5171, 0.0288, 0.9594], ["Hf", 0.0748, 0.0965, 0.7474], ["O", 0.0032, 0.8653, 0.9031], ["O", 0.5231, 0.0691, 0.8996], ["O", 0.5023, 0.4947, 0.6675], ["Hf", 0.2924, 0.3109, 0.8128], ["O", 0.494, 0.5118, 0.9621], ["Ti", 0.7846, 0.8416, 0.8071], ["Hf", 0.0952, 0.5388, 0.811], ["Hf", 0.2115, 0.4733, 0.8741], ["O", 0.6464, 0.3262, 0.961], ["O", 0.8623, 0.9679, 0.7363], ["Hf", 0.6817, 0.1726, 0.6979], ["O", 0.3361, 0.687, 0.6661], ["O", 0.1975, 0.7729, 0.7181], ["O", 0.213, 0.9267, 0.7706], ["O", 0.795, 0.1901, 0.7425], ["O", 0.3182, 0.1605, 0.6688], ["O", 0.6416, 0.9703, 0.7085], ["O", 0.6679, 0.2426, 0.8462], ["Hf", 0.6125, 0.5741, 0.8696], ["Hf", 0.5154, 0.752, 0.698], ["O", 0.3587, 0.9855, 0.8454], ["Hf", 0.8626, 0.8465, 0.6989], ["Hf", 0.6897, 0.5107, 0.6979], ["O", 0.4148, 0.4085, 0.7756]]}, "structure_after_r2scan": {"lattice_angstrom": [[9.228, 5.328, 0.0], [-9.228, 5.328, 0.0], [0.0, 0.0, 43.604]], "sites_fractional": [["Si", 0.9987, 0.5001, 0.6285], ["Si", 0.1679, 0.8384, 0.626], ["Si", 0.9982, 0.0008, 0.6289], ["Si", 0.1703, 0.3352, 0.6297], ["Si", 0.3378, 0.6699, 0.6269], ["Si", 0.331, 0.1673, 0.6302], ["Si", 0.5021, 0.501, 0.6297], ["Si", 0.6711, 0.8355, 0.6274], ["Si", 0.4998, 0.0058, 0.6301], ["Si", 0.6659, 0.3334, 0.6291], ["Si", 0.8325, 0.6685, 0.6273], ["Si", 0.8329, 0.1687, 0.629], ["C", 0.1679, 0.6685, 0.6143], ["C", 0.3344, 0.0041, 0.6142], ["C", 0.1665, 0.1672, 0.6149], ["C", 0.3361, 0.5027, 0.6145], ["C", 0.5026, 0.8385, 0.6149], ["C", 0.4985, 0.3329, 0.6152], ["C", 0.6661, 0.6664, 0.6133], ["C", 0.8346, 0.0035, 0.6138], ["C", 0.6661, 0.1682, 0.6143], ["C", 0.833, 0.5005, 0.6144], ["C", 0.0, 0.8347, 0.6137], ["C", 0.0023, 0.3353, 0.6152], ["Si", 0.1666, 0.6664, 0.5705], ["Si", 0.334, 0.0016, 0.5708], ["Si", 0.1666, 0.1666, 0.5713], ["Si", 0.3342, 0.5003, 0.571], ["Si", 0.5008, 0.8347, 0.571], ["Si", 0.4993, 0.3329, 0.5714], ["Si", 0.6661, 0.666, 0.5705], ["Si", 0.8338, 0.0009, 0.5708], ["Si", 0.6661, 0.1665, 0.5711], ["Si", 0.8329, 0.4995, 0.5709], ["Si", 0.9998, 0.8337, 0.5705], ["Si", 0.0004, 0.3334, 0.5713], ["C", 0.1667, 0.5, 0.5564], ["C", 0.3333, 0.8333, 0.5564], ["C", 0.1667, 1.0, 0.5564], ["C", 0.3333, 0.3333, 0.5564], ["C", 0.5, 0.6667, 0.5564], ["C", 0.5, 0.1667, 0.5564], ["C", 0.6667, 0.5, 0.5564], ["C", 0.8333, 0.8333, 0.5564], ["C", 0.6667, 1.0, 0.5564], ["C", 0.8333, 0.3333, 0.5564], ["C", 0.0, 0.6667, 0.5564], ["C", 0.0, 0.1667, 0.5564], ["Si", 0.1667, 0.5, 0.513], ["Si", 0.3333, 0.8333, 0.513], ["Si", 0.1667, 1.0, 0.513], ["Si", 0.3333, 0.3333, 0.513], ["Si", 0.5, 0.6667, 0.513], ["Si", 0.5, 0.1667, 0.513], ["Si", 0.6667, 0.5, 0.513], ["Si", 0.8333, 0.8333, 0.513], ["Si", 0.6667, 1.0, 0.513], ["Si", 0.8333, 0.3333, 0.513], ["Si", 0.0, 0.6667, 0.513], ["Si", 0.0, 0.1667, 0.513], ["C", 0.1667, 0.6667, 0.4985], ["C", 0.3333, 0.0, 0.4985], ["C", 0.1667, 0.1667, 0.4985], ["C", 0.3333, 0.5, 0.4985], ["C", 0.5, 0.8333, 0.4985], ["C", 0.5, 0.3333, 0.4985], ["C", 0.6667, 0.6667, 0.4985], ["C", 0.8333, 0.0, 0.4985], ["C", 0.6667, 0.1667, 0.4985], ["C", 0.8333, 0.5, 0.4985], ["C", 0.0, 0.8333, 0.4985], ["C", 0.0, 0.3333, 0.4985], ["Si", 0.1667, 0.6667, 0.4552], ["Si", 0.3333, 0.0, 0.4552], ["Si", 0.1667, 0.1667, 0.4552], ["Si", 0.3333, 0.5, 0.4552], ["Si", 0.5, 0.8333, 0.4552], ["Si", 0.5, 0.3333, 0.4552], ["Si", 0.6667, 0.6667, 0.4552], ["Si", 0.8333, 0.0, 0.4552], ["Si", 0.6667, 0.1667, 0.4552], ["Si", 0.8333, 0.5, 0.4552], ["Si", 0.0, 0.8333, 0.4552], ["Si", 0.0, 0.3333, 0.4552], ["C", 1.0, 0.5, 0.4409], ["C", 0.1667, 0.8333, 0.4409], ["C", 0.0, 0.0, 0.4409], ["C", 0.1667, 0.3333, 0.4409], ["C", 0.3333, 0.6667, 0.4409], ["C", 0.3333, 0.1667, 0.4409], ["C", 0.5, 0.5, 0.4409], ["C", 0.6667, 0.8333, 0.4409], ["C", 0.5, 1.0, 0.4409], ["C", 0.6667, 0.3333, 0.4409], ["C", 0.8333, 0.6667, 0.4409], ["C", 0.8333, 0.1667, 0.4409], ["Si", 1.0, 0.5, 0.3975], ["Si", 0.1667, 0.8333, 0.3975], ["Si", 0.0, 0.0, 0.3975], ["Si", 0.1667, 0.3333, 0.3975], ["Si", 0.3333, 0.6667, 0.3975], ["Si", 0.3333, 0.1667, 0.3975], ["Si", 0.5, 0.5, 0.3975], ["Si", 0.6667, 0.8333, 0.3975], ["Si", 0.5, 1.0, 0.3975], ["Si", 0.6667, 0.3333, 0.3975], ["Si", 0.8333, 0.6667, 0.3975], ["Si", 0.8333, 0.1667, 0.3975], ["C", 0.1667, 0.6667, 0.383], ["C", 0.3333, 0.0, 0.383], ["C", 0.1667, 0.1667, 0.383], ["C", 0.3333, 0.5, 0.383], ["C", 0.5, 0.8333, 0.383], ["C", 0.5, 0.3333, 0.383], ["C", 0.6667, 0.6667, 0.383], ["C", 0.8333, 0.0, 0.383], ["C", 0.6667, 0.1667, 0.383], ["C", 0.8333, 0.5, 0.383], ["C", 0.0, 0.8333, 0.383], ["C", 0.0, 0.3333, 0.383], ["H", 0.1667, 0.6667, 0.3585], ["H", 0.3333, 0.0, 0.3585], ["H", 0.1667, 0.1667, 0.3585], ["H", 0.3333, 0.5, 0.3585], ["H", 0.5, 0.8333, 0.3585], ["H", 0.5, 0.3333, 0.3585], ["H", 0.6667, 0.6667, 0.3585], ["H", 0.8333, 0.0, 0.3585], ["H", 0.6667, 0.1667, 0.3585], ["H", 0.8333, 0.5, 0.3585], ["H", 0.0, 0.8333, 0.3585], ["H", 0.0, 0.3333, 0.3585], ["Si", 0.9962, 0.4933, 0.0014], ["Si", 0.1644, 0.8283, 0.9996], ["Si", 0.0009, 0.9984, 0.0003], ["Si", 0.1637, 0.3286, 0.0004], ["Si", 0.33, 0.6626, 0.9983], ["Si", 0.3324, 0.165, 0.9999], ["Si", 0.4983, 0.498, 0.0002], ["Si", 0.666, 0.8315, 0.9993], ["Si", 0.5016, 0.003, 0.9986], ["Si", 0.6648, 0.3332, 0.9991], ["Si", 0.834, 0.6673, 0.0002], ["Si", 0.8317, 0.163, 0.0008], ["C", 0.1656, 0.6626, 0.0143], ["C", 0.333, 0.9973, 0.0133], ["C", 0.1668, 0.1645, 0.0145], ["C", 0.3311, 0.4982, 0.0138], ["C", 0.4984, 0.8326, 0.0121], ["C", 0.4988, 0.3323, 0.0143], ["C", 0.6654, 0.6659, 0.0142], ["C", 0.8317, 0.9965, 0.0143], ["C", 0.6664, 0.1667, 0.0141], ["C", 0.8313, 0.4986, 0.014], ["C", 0.0012, 0.8325, 0.0147], ["C", 0.9976, 0.3285, 0.0152], ["Si", 0.1669, 0.6659, 0.0575], ["Si", 0.3333, 0.9994, 0.0572], ["Si", 0.1669, 0.1661, 0.0577], ["Si", 0.3326, 0.4997, 0.0574], ["Si", 0.4995, 0.8332, 0.0569], ["Si", 0.4998, 0.3332, 0.0575], ["Si", 0.6666, 0.6668, 0.0575], ["Si", 0.8328, 0.9989, 0.0576], ["Si", 0.6664, 0.1667, 0.0575], ["Si", 0.8325, 0.4996, 0.0575], ["Si", 0.0005, 0.8333, 0.0577], ["Si", 0.9994, 0.3322, 0.058], ["C", 0.1667, 0.5, 0.0721], ["C", 0.3333, 0.8333, 0.0721], ["C", 0.1667, 1.0, 0.0721], ["C", 0.3333, 0.3333, 0.0721], ["C", 0.5, 0.6667, 0.0721], ["C", 0.5, 0.1667, 0.0721], ["C", 0.6667, 0.5, 0.0721], ["C", 0.8333, 0.8333, 0.0721], ["C", 0.6667, 1.0, 0.0721], ["C", 0.8333, 0.3333, 0.0721], ["C", 0.0, 0.6667, 0.0721], ["C", 0.0, 0.1667, 0.0721], ["Si", 0.1667, 0.5, 0.1155], ["Si", 0.3333, 0.8333, 0.1155], ["Si", 0.1667, 1.0, 0.1155], ["Si", 0.3333, 0.3333, 0.1155], ["Si", 0.5, 0.6667, 0.1155], ["Si", 0.5, 0.1667, 0.1155], ["Si", 0.6667, 0.5, 0.1155], ["Si", 0.8333, 0.8333, 0.1155], ["Si", 0.6667, 1.0, 0.1155], ["Si", 0.8333, 0.3333, 0.1155], ["Si", 0.0, 0.6667, 0.1155], ["Si", 0.0, 0.1667, 0.1155], ["C", 0.1667, 0.6667, 0.13], ["C", 0.3333, 0.0, 0.13], ["C", 0.1667, 0.1667, 0.13], ["C", 0.3333, 0.5, 0.13], ["C", 0.5, 0.8333, 0.13], ["C", 0.5, 0.3333, 0.13], ["C", 0.6667, 0.6667, 0.13], ["C", 0.8333, 0.0, 0.13], ["C", 0.6667, 0.1667, 0.13], ["C", 0.8333, 0.5, 0.13], ["C", 0.0, 0.8333, 0.13], ["C", 0.0, 0.3333, 0.13], ["Si", 0.1667, 0.6667, 0.1732], ["Si", 0.3333, 0.0, 0.1732], ["Si", 0.1667, 0.1667, 0.1732], ["Si", 0.3333, 0.5, 0.1732], ["Si", 0.5, 0.8333, 0.1732], ["Si", 0.5, 0.3333, 0.1732], ["Si", 0.6667, 0.6667, 0.1732], ["Si", 0.8333, 0.0, 0.1732], ["Si", 0.6667, 0.1667, 0.1732], ["Si", 0.8333, 0.5, 0.1732], ["Si", 0.0, 0.8333, 0.1732], ["Si", 0.0, 0.3333, 0.1732], ["C", 1.0, 0.5, 0.1875], ["C", 0.1667, 0.8333, 0.1875], ["C", 0.0, 0.0, 0.1875], ["C", 0.1667, 0.3333, 0.1875], ["C", 0.3333, 0.6667, 0.1875], ["C", 0.3333, 0.1667, 0.1875], ["C", 0.5, 0.5, 0.1875], ["C", 0.6667, 0.8333, 0.1875], ["C", 0.5, 1.0, 0.1875], ["C", 0.6667, 0.3333, 0.1875], ["C", 0.8333, 0.6667, 0.1875], ["C", 0.8333, 0.1667, 0.1875], ["Si", 1.0, 0.5, 0.231], ["Si", 0.1667, 0.8333, 0.231], ["Si", 0.0, 0.0, 0.231], ["Si", 0.1667, 0.3333, 0.231], ["Si", 0.3333, 0.6667, 0.231], ["Si", 0.3333, 0.1667, 0.231], ["Si", 0.5, 0.5, 0.231], ["Si", 0.6667, 0.8333, 0.231], ["Si", 0.5, 1.0, 0.231], ["Si", 0.6667, 0.3333, 0.231], ["Si", 0.8333, 0.6667, 0.231], ["Si", 0.8333, 0.1667, 0.231], ["C", 0.1667, 0.6667, 0.2454], ["C", 0.3333, 0.0, 0.2454], ["C", 0.1667, 0.1667, 0.2454], ["C", 0.3333, 0.5, 0.2454], ["C", 0.5, 0.8333, 0.2454], ["C", 0.5, 0.3333, 0.2454], ["C", 0.6667, 0.6667, 0.2454], ["C", 0.8333, 0.0, 0.2454], ["C", 0.6667, 0.1667, 0.2454], ["C", 0.8333, 0.5, 0.2454], ["C", 0.0, 0.8333, 0.2454], ["C", 0.0, 0.3333, 0.2454], ["H", 0.1667, 0.6667, 0.27], ["H", 0.3333, 0.0, 0.27], ["H", 0.1667, 0.1667, 0.27], ["H", 0.3333, 0.5, 0.27], ["H", 0.5, 0.8333, 0.27], ["H", 0.5, 0.3333, 0.27], ["H", 0.6667, 0.6667, 0.27], ["H", 0.8333, 0.0, 0.27], ["H", 0.6667, 0.1667, 0.27], ["H", 0.8333, 0.5, 0.27], ["H", 0.0, 0.8333, 0.27], ["H", 0.0, 0.3333, 0.27], ["O", 0.9463, 0.5744, 0.9074], ["Ti", 0.8595, 0.366, 0.7555], ["O", 0.1237, 0.7257, 0.8248], ["O", 0.3279, 0.6587, 0.9593], ["Hf", 0.7424, 0.1689, 0.8088], ["O", 0.2964, 0.158, 0.7306], ["Hf", 0.3132, 0.3391, 0.7012], ["Hf", 0.6738, 0.0222, 0.9274], ["O", 0.1883, 0.3786, 0.8315], ["O", 0.6106, 0.3513, 0.8943], ["O", 0.1115, 0.2314, 0.8921], ["Ti", 0.1699, 0.6767, 0.6819], ["O", 0.8198, 0.2399, 0.9094], ["O", 0.5247, 0.8243, 0.9074], ["O", 0.8285, 0.1526, 0.9629], ["O", 0.828, 0.6705, 0.6649], ["Hf", 0.1194, 0.6387, 0.9359], ["Hf", 0.1332, 0.06, 0.8835], ["Hf", 0.3053, 0.0084, 0.7015], ["Hf", 0.6786, 0.9492, 0.7546], ["O", 0.7808, 0.3821, 0.7189], ["O", 0.211, 0.7729, 0.8954], ["O", 0.853, 0.0143, 0.9146], ["O", 0.9364, 0.8077, 0.7861], ["Hf", 0.863, 0.8355, 0.9341], ["O", 0.3707, 0.5363, 0.7184], ["Hf", 0.442, 0.5957, 0.7626], ["Hf", 0.0227, 0.7144, 0.8673], ["O", 0.9377, 0.3297, 0.7961], ["O", 0.6628, 0.6865, 0.7129], ["Hf", 0.8221, 0.3912, 0.8826], ["O", 0.694, 0.727, 0.8407], ["O", 0.1445, 0.1198, 0.7921], ["Hf", 0.4745, 0.1952, 0.8607], ["Hf", 0.4923, 0.2449, 0.7585], ["O", 0.0157, 0.4738, 0.8563], ["O", 0.9877, 0.9853, 0.6658], ["O", 0.8125, 0.5671, 0.8589], ["O", 0.1483, 0.314, 0.9633], ["O", 0.1586, 0.8069, 0.9623], ["O", 0.1372, 0.2675, 0.7287], ["O", 0.341, 0.1632, 0.9624], ["O", 0.3326, 0.1331, 0.8991], ["O", 0.2845, 0.5716, 0.7873], ["Hf", 0.0038, 0.2495, 0.9307], ["O", 0.8383, 0.6827, 0.9632], ["O", 0.4975, 0.1082, 0.7245], ["O", 0.1924, 0.3412, 0.6663], ["O", 0.4872, 0.388, 0.8435], ["O", 0.4915, 0.02, 0.668], ["Hf", 0.2126, 0.9614, 0.8134], ["O", 0.2599, 0.1435, 0.8458], ["O", 0.6777, 0.8279, 0.6643], ["O", 0.6632, 0.831, 0.9599], ["O", 0.6822, 0.6791, 0.9099], ["O", 0.668, 0.3353, 0.6669], ["O", 0.0098, 0.5192, 0.6667], ["O", 0.4074, 0.1659, 0.8003], ["Hf", 0.3969, 0.8472, 0.8757], ["O", 0.1807, 0.8417, 0.6645], ["Hf", 0.0375, 0.749, 0.7536], ["O", 0.0151, 0.5593, 0.7681], ["O", 0.8108, 0.0122, 0.8048], ["O", 0.5244, 0.3882, 0.7223], ["O", 0.6959, 0.3145, 0.7783], ["O", 0.5884, 0.0269, 0.7834], ["Hf", 0.4933, 0.1882, 0.9343], ["O", 0.9952, 0.4811, 0.9641], ["O", 0.4809, 0.7812, 0.7416], ["O", 0.8231, 0.1752, 0.6658], ["O", 0.9953, 0.9954, 0.9629], ["O", 0.1279, 0.4643, 0.914], ["Hf", 0.4922, 0.6393, 0.9324], ["O", 0.0833, 0.9249, 0.7185], ["O", 0.0477, 0.9021, 0.8473], ["O", 0.4149, 0.5134, 0.8938], ["O", 0.88, 0.665, 0.7212], ["O", 0.3235, 0.658, 0.8551], ["O", 0.645, 0.7527, 0.7792], ["O", 0.5193, 0.025, 0.9598], ["Hf", 0.0872, 0.0874, 0.7481], ["O", 0.0123, 0.8606, 0.9029], ["O", 0.5327, 0.0649, 0.8993], ["O", 0.5059, 0.4975, 0.6676], ["Hf", 0.3082, 0.3003, 0.8128], ["O", 0.496, 0.5074, 0.9628], ["Ti", 0.7933, 0.8296, 0.8072], ["Hf", 0.1087, 0.5282, 0.8113], ["Hf", 0.2193, 0.4589, 0.8745], ["O", 0.6504, 0.3244, 0.9616], ["O", 0.8733, 0.9603, 0.7371], ["Hf", 0.6884, 0.1645, 0.6981], ["O", 0.3392, 0.6819, 0.6661], ["O", 0.2042, 0.7611, 0.7177], ["O", 0.2192, 0.914, 0.7699], ["O", 0.8055, 0.1808, 0.7422], ["O", 0.323, 0.1596, 0.6691], ["O", 0.6472, 0.9619, 0.7085], ["O", 0.6856, 0.2341, 0.8468], ["Hf", 0.6246, 0.5618, 0.8703], ["Hf", 0.5208, 0.7395, 0.6975], ["O", 0.3791, 0.9795, 0.8446], ["Hf", 0.8728, 0.8426, 0.6988], ["Hf", 0.6993, 0.5063, 0.6976], ["O", 0.4328, 0.4034, 0.7761]]}, "definitions": "The barrier for holes is the channel's valence edge less the insulator's, and that for electrons is the insulator's conduction edge less the channel's. By our own rule, the glass's valence edge passes over one filled level for every 20 anions, which in oxides usually puts it 0.2 to 0.7 eV under the highest, and with nitrogen can put it further. Its conduction edge passes over up to as many empty levels that are spread over fewer than ten atoms.", "run_times": ["r²SCAN and HSE06 on the channel's crystal (8 atoms): 8 s on 16 vCPUs (Intel Xeon).", "melt, quench and vibrations of the glass with PET-MAD, 6 runs (99 atoms): 1,401 to 1,451 s each on 4 vCPUs (AMD EPYC).", "r²SCAN relaxation of the glass in the DFT code, 6 runs (99 atoms): 182 to 562 s each on 16 vCPUs (AMD EPYC).", "levels of the glass in the DFT code, once with HSE06 and twice with dielectric-dependent PBE0, 6 runs (99 atoms): 435 to 839 s each on 16 vCPUs (AMD EPYC, Intel Xeon).", "melt and quench of the insulator on the channel with PET-MAD, 10 runs (273 atoms): 812 to 2,491 s each on 16 vCPUs (AMD EPYC, Intel Xeon).", "r²SCAN relaxation of the stack in the DFT code, 10 runs (369 atoms): 227 to 455 s each on 16 vCPUs (AMD EPYC, Intel Xeon)."]}